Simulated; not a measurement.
{"formula": "TbSb2", "space_group": "Cmce", "property": "electric field gradients and quadrupole couplings", "method": {"name": "r²SCAN+rVV10", "program": "our DFT code", "known_error": "In our tests on 74 crystals, 83 quadrupole couplings of various elements lay typically 10% from the measured ones, and within 25% four times in five, though small ones can be far off."}, "notes": ["The gradients are for atoms at rest. Vzz is the tensor's principal value of largest size. A coupling is the size of eQVzz/h, for the isotope's tabulated quadrupole moment Q (Stone, IAEA, INDC(NDS)-0833, 2021). A site's number counts its element's sites in the structure's order.", "Spin–orbit coupling is left out, which can move the gradients at and beside Sb. In our tests it moved some heavy elements' by next to nothing, and Bi's in Bi₂Se₃ by over half.", "In our tests on five metals of lanthanides with 4f in the core, each relaxed in both codes, our DFT code's and VASP's gradients at atoms other than the lanthanide and Pt differed by up to a quarter, and small ones and their asymmetries by more.", "Any hyperfine field from the 4f moments of Tb is left out.", "The remaining notes are on the crystal's structure and ground state.", "Tb is calculated as trivalent, with its 4f electrons held in the core, so their moment and levels are left out. Its PAW file is pslibrary's, regenerated with an added f projector that was set by agreement with VASP.", "The ground state's values with spin–orbit coupling are our DFT code's without it, plus the changes that VASP finds in r²SCAN, since our DFT code can't add it with our PAW files that hold 4f electrons in the core."], "values": {"sites": {"Tb": {"Vzz_1e21_V_per_m2": null}, "Sb1": {"Vzz_1e21_V_per_m2": -36.1, "asymmetry": 0.01, "Vzz_axis": "along c", "isotope": "121Sb", "quadrupole_coupling_size_MHz": 474, "highest_NQR_line_MHz": 142}, "Sb2": {"Vzz_1e21_V_per_m2": 36.6, "asymmetry": 0.02, "Vzz_axis": "towards a neighbouring Sb", "isotope": "121Sb", "quadrupole_coupling_size_MHz": 481, "highest_NQR_line_MHz": 144}}}, "structure": {"cell": {"a": 6.14, "b": 5.994, "c": 17.933}, "sites": [["Tb", "8f", 0, 0.1458, 0.1107], ["Sb", "8e", 0.25, 0.3775, 0.25], ["Sb", "8f", 0, 0.1408, 0.4368]], "relaxed_in": "r²SCAN+rVV10", "starting_structure": "a calculated one from the Materials Project"}, "ground_state": {"method": "r²SCAN+rVV10", "program": "our DFT code", "energy_above_hull_meV_per_atom": 28, "magnetic_order_without_4f_moments": "none"}, "notes_on_the_results": {"notes": ["In 10²¹ V/m², Vzz comes out as +3.94 (asymmetry 0.47) at Tb. That isn't given as a value, since the 4f electrons are frozen as a round shell, which leaves out their own gradient.", "By Löwdin's projections, Sb1's p orbital along the axis of Vzz holds 1.38 electrons, and the two across it 1.00 each on average; Sb2's p orbital along the axis of Vzz holds 0.96 electrons, and the two across it 1.34 each on average. These counts move charge from anions to cations, so they compare only between sites with like neighbours, and to about 0.03 electron. In our tests such counts followed large changes of a gradient, but not always those of about 10%."]}, "run_times": {"this_property": ["Our DFT code, r²SCAN+rVV10 single point with electric field gradients, 2 runs (12 atoms): 16 s (288 k-points) and 23 s (576 k-points) on 16 vCPUs (AMD EPYC).", "Our DFT code, r²SCAN+rVV10 single point (12 atoms, 256 k-points): 18 s on 16 vCPUs (AMD EPYC).", "Together these used 15 vCPU-minutes."]}}